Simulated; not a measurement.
{"formula": "Cu3Si", "space_group": "I4/mmm", "property": "electron–phonon coupling and superconductivity", "method": {"name": "Harmonic phonons and their coupling to the electrons by linear response in r²SCAN, without spin–orbit coupling, and then the isotropic Eliashberg equations, with an assumed μ* of 0.13, the conventional value (arXiv:cond-mat/9604124), which we take at the phonons' root mean square energy", "program": "dft", "known_error": "In our tests on 39 superconductors it gave 0.3 to 5.5 times the measured transition temperature, and typically 1.3 times, on 20 its λ was typically 1.5 times the value inferred from experiment, and a few metals that hardly superconduct, or don't, got transitions of up to 12 K."}, "notes": ["The mesh of phonons stands for a supercell 12 Å wide. The electrons' smearing of 0.4 eV, with which the phonons were calculated, can hide a weak charge-density wave. For the sums over the Fermi surface, the phonons and their coupling were interpolated onto a much denser mesh.", "A transition temperature of zero means that none was found down to 0.1 K."], "caution": "Some of these results are doubtful; see the notes after them.", "structure": {"cell": {"a": 3.594, "c": 7.176}, "sites": [["Cu", "2a", 0, 0, 0], ["Cu", "4d", 0, 0.5, 0.25], ["Si", "2b", 0, 0, 0.5]], "relaxed_in": "r²SCAN", "starting_structure": "a calculated one from the Alexandria database"}, "values": {"electron_phonon_coupling_lambda": 0.26, "lambda_by_the_element_that_moves": {"Cu": 0.19, "Si": 0.07}, "three_lowest_branches_share_of_lambda_percent": 32, "most_strongly_coupled_share_of_the_zone_that_gives_half_of_lambda_percent": 41, "superconducting_temperature_K": 0.0, "superconducting_temperature_at_other_mu_star_K": {"0.10": 0, "0.16": 0}, "superconducting_temperature_anisotropic_K": 0.0, "sommerfeld_coefficient_with_phonon_enhancement_mJ_per_K2_per_mol_of_formula_units": 3.2, "states_of_both_spins_at_fermi_level_per_eV_per_atom": 0.27, "plasma_energy_eV": 7.4, "root_mean_square_fermi_speed_1e6_m_per_s": 0.94, "coupling_weighted_logarithmic_mean_phonon_energy_meV": 20, "coupling_weighted_root_mean_square_phonon_energy_meV": 24, "lambda_times_mean_square_phonon_energy_meV2": 150, "phonon_energy_below_which_half_of_lambda_lies_meV": 21, "highest_phonon_energy_meV": 38}, "ground_state": {"method": "r²SCAN", "program": "dft", "energy_above_hull_meV_per_atom": 35, "magnetic_order": "none"}, "notes_on_the_results": {"notes": ["The density of states is averaged over much less than 0.1 eV, and a mean over that range differs from it.", "With an eighth of the points on the mesh for the Fermi surface, λ comes out 4% higher. The full mesh's density of states is within 3% of the converged one. The phonons' own mesh wasn't refined. At q = (0.5, 0, 0.5) in the reciprocal axes of the cell that is given, where a distortion would double the primitive cell, the phonons are merely interpolated, so an instability there could be missed.", "The remaining notes are on the crystal's structure and ground state.", "Another structure of this formula, one built by analogy in space group Pmmn, lies 22 meV per atom below the crystal."]}, "run_times": {"this_property": ["r²SCAN single point (4 atoms, 200 k-points): 3 s on 4 vCPUs (AMD EPYC).", "r²SCAN relaxation (4 atoms, 864 k-points, 6 steps): 7 s on 4 vCPUs (AMD EPYC).", "r²SCAN relaxation (4 atoms, 4,800 k-points, 6 steps): 9 s on 16 vCPUs (AMD EPYC).", "r²SCAN DFPT electron–phonon coupling with its ground state, Boltzmann resistivity and Eliashberg equations (4 atoms, 864 k-points, 32-point q-mesh, 16,384-point fine k- and q-mesh): 50 min on 16 vCPUs (AMD EPYC).", "Together these used 13 vCPU-hours."]}}